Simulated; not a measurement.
{"formula": "In2AlAs3", "space_group": "I-4m2", "property": "point defect", "of": {"defect": "interstitial As"}, "method": {"name": "HSE06 supercell at one k-point, with the atoms held where r²SCAN+rVV10 left them after a search in PBEsol, and corrected for its size", "program": "VASP 6.6.1, with our DFT code for the band gap and the permittivities, our DFT code for the step to the valence-band top, and pydefect 0.10.1 for the correction", "known_error": "This sort of defect wasn't checked systematically, but donors' levels deeper than 0.1 eV were 0.3 eV from measured ones on average, and anion vacancies' 0.5 eV. Any check of this hybrid's levels against measurement, here or in the notes, used r²SCAN's step from the supercell's highest filled level to the valence-band top. None was repeated with the hybrid's own step, which is used here. That step is calculated in our DFT code, and is taken to be the same in VASP."}, "notes": ["Charges from +3 to −3 were calculated, in a supercell of 54 atoms whose images lie 12.6 Å apart. There, at one mean-value k-point, away from Γ, VASP relaxed 24 defect structures with PBEsol, and then, with r²SCAN+rVV10, the best at each charge that the defect held. A relaxation stops, often at its first step in the second functional, once it is predicted to gain under 4 meV more in the first or 8 meV in the second, and that gain is counted. One that runs out of steps may have up to 50 meV left. The size correction (after Kumagai and Oba) uses a static permittivity of 12.9 to 13.2 by axis.", "Each charge's spin was chosen at a k-point that splits degenerate levels, and in PBEsol unless another came close there, so a higher one may be the true one. Only its likeliest places were calculated, so a lower one may have been missed. Only the nearest neighbours are listed, so longer bonds may be left out."], "caution": "Some of these results are doubtful; see the notes after them.", "values": {"host_band_gap_eV": 1.12, "stable_charges": [2, 1, 0], "transition_levels": [{"charges": "+2/+1", "above_valence_band_eV": 0.14, "below_conduction_band_eV": 0.98}, {"charges": "+1/0", "above_valence_band_eV": 0.48, "below_conduction_band_eV": 0.64}]}, "structure": {"cell": {"a": 4.196, "c": 17.837}, "sites": [["In", "4e", 0, 0, 0.3374], ["Al", "2a", 0, 0, 0], ["As", "2c", 0, 0.5, 0.25], ["As", "4f", 0, 0.5, 0.5742]], "relaxed_in": "r²SCAN+rVV10", "starting_structure": "a calculated one, made by putting other elements into a structure from the Materials Project or the Crystallography Open Database and relaxing it with the learned potential PET-OMat"}, "ground_state": {"method": "r²SCAN+rVV10", "program": "our DFT code", "energy_above_hull_meV_per_atom": 13, "magnetic_order": "none"}, "notes_on_the_results": {"notes": ["VASP then ran HSE06 on five of the defect's structures and on the perfect cell, with the atoms held. Those are the states that were stable in r²SCAN or might become so, and the hybrid hasn't tested any other charge. The valence-band top is the perfect cell's highest level, moved by HSE06's own step from its k-point to the true top, and the gap of 1.1 eV is HSE06's by our DFT code. The step from the perfect cell's highest filled level to the valence-band top is 0.24 eV, by two HSE06 runs in our DFT code on r²SCAN+rVV10's structures: the perfect supercell at its one k-point, and the crystal's own cell on a k-mesh. Having only one k-point shifts that level, usually downwards through the exact exchange, and counting the step from it cancels that error.", "As the Fermi level rises through the gap, the defect's charge goes from +2 to +1, then 0. (+2/+1) lies 0.14 eV above the valence-band top and 0.98 eV below the conduction-band bottom. (+1/0) lies 0.48 eV above the valence-band top and 0.64 eV below the conduction-band bottom. No negative state was found to be stable in the gap (though the crossing (0/−1) lies only 0.10 eV inside the conduction band).", "Counting from the valence-band top, the study from r²SCAN+rVV10's energies, in the same gap, has (+2/+1) at 0.10 eV; (+1/0) at 0.45 eV.", "At a charge of 0, with one unpaired electron and 63% of the atoms' spin on two As, it has 2 As at 2.49 to 3.03 Å, 1 Al at 2.52 Å and 2 In at 2.53 to 2.77 Å, and one As atom has moved 1.2 Å away from it. At a charge of +1, it has 3 As at 2.53 to 2.62 Å and 3 In at 2.78 Å. At a charge of +2, with one unpaired electron and 55% of the atoms' spin on one As, it has 3 As at 2.53 to 2.58 Å and 3 In at 2.89 to 2.94 Å.", "That near the valence-band top, and at so high a charge, (+2/+1) may not lie in the gap at all, given the error of the correction for the cell's size.", "The remaining notes are on the crystal's structure and ground state.", "At its size, the gap in r²SCAN+rVV10 is typically 20 to 40% too narrow, by our tests, and can be under half the real one."]}, "run_times": {"this_property": ["Our DFT code, r²SCAN single point, 2 runs (6 atoms): 9 s (243 k-points) and 10 s (64 k-points) on 4 vCPUs (AMD EPYC).", "Our DFT code, r²SCAN single point with band energies, 2 runs (6 atoms, 144 k-points): 7 s (bands at 3 k-points) and 16 s (bands at 87 k-points) on 4 vCPUs (AMD EPYC).", "Our DFT code, HSE06 single point (6 atoms, 147 k-points): 22 s on 16 vCPUs (AMD EPYC 9R45).", "Our DFT code, r²SCAN single point with band energies (6 atoms, 147 k-points, bands at 4 k-points): 6 s on 4 vCPUs (AMD EPYC 9R45).", "Our DFT code, r²SCAN DFPT Γ-point phonons, permittivity and Born charges with their ground state (6 atoms, 144 k-points, 576-point k-mesh for the density and further k-points of its own for the field's response): 3.1 min on 4 vCPUs (Intel Xeon 6975P-C).", "pydefect, finite-size charge corrections, 32 runs: 2 to 4 s each on 4 vCPUs (AMD EPYC), summing to 92 s.", "Our DFT code, HSE06 single point of the perfect supercell for the step to the valence-band top (54 atoms, 1 k-point): 28 s on 16 vCPUs (Intel Xeon).", "Our DFT code, HSE06 single point with band edges for the step to the valence-band top (6 atoms, 108 k-points): 16 s on 16 vCPUs (Intel Xeon).", "Its runs, timed or not, include those on the perfect crystal, and the semilocal search for the defect's structures."]}}